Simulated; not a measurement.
{"defect": "a vacancy of Ga", "place": "1.0 Å into the GaN from interface 1, the Ga face, (0001), of GaN under Al₀.₅Ga₀.₅N", "stack": "Al₀.₅Ga₀.₅N on GaN(0001)", "series": ["the Ga vacancy in a stack of Al₀.₅Ga₀.₅N on GaN(0001), by its depth at interface 1, the Ga face, (0001), of GaN under Al₀.₅Ga₀.₅N"], "model": "The clean cell has 320 atoms and is 12.7 × 11.0 Å in the plane. It repeats 13 Å of GaN and 13 Å of Al₀.₅Ga₀.₅N, with no vacuum. The cell is a coherent (0001) superlattice of 13 Å of GaN and 13 Å of Al₀.₅Ga₀.₅N, with GaN's r²SCAN lattice constant in the plane (a = 3.184 Å). The Al₀.₅Ga₀.₅N is stretched by 1.3%. An alloy is ordered, so that each site's four neighbours have their sublattice's mean composition, and its band edges differ somewhat from a random one's. The stack has no carriers to screen its interfaces' polarisation charges, so each layer has a field, and there is no electron gas. It was built from the ideal lattices, and r²SCAN relaxed its atoms and its period.", "method": "Plane-wave PAW DFT in our DFT code, with waves that fade out about a cutoff of 510 eV and end at 561, the one k-point (¼, ¼, ¼) and 0.01 eV of Gaussian smearing. The meta-GGA r²SCAN and the screened hybrid HSE06 each relaxed all the atoms, at a fixed lattice. The learned potential PET-MAD, which knows no charge, relaxed 86 starts near this site and proposed 32 forms. Rough neutral single points, and then the relaxed states' orbitals, suggested which charges could be stable with the Fermi level between about -0.4 and 3.8 eV on HSE06's scale below. No charge past ±4 was tried, nor past ±2 in a cell that differs from the clean one only by an O atom or an added H. r²SCAN relaxed the likeliest forms, and some that were built by rule, with the charge +4, +3, +2, +1, 0, −1, −2 or −3. In each charge that it held, it also relaxed any new form among the lowest two that another learned potential found from those forms and 32 or more distortions. That search had two rounds, whose starts and forms are counted together, repeats included. The second had more and other distortions, and handed up to twice as many forms to r²SCAN. HSE06 relaxed the lowest of them and further starts, with the charge +4, +3, +2, +1, 0, −1, −2 or −3. Each charge's lowest state was then solved again, in every functional, with a free spin and a search for lower electronic states. A charge counts only if it stays at the defect. Its periodic images are removed by this study's own solution of Komsa and Pasquarello's model, with a Gaussian charge and a fitted dipole between layers of calculated permittivity, lined up at the far atoms. As a check, HSE06 relaxed each state again in a cell of twice the area, without that search. A layer's band edges are calculated apart, in the same functional on a k-mesh, and lined up by the potential at its inner atoms. They are the bulk material's, and lack a thin layer's confinement, though a monolayer's are those of the lone sheet. A crystal's have r²SCAN's shift from spin–orbit coupling, which nothing else has, and a glass's lie in the tails of its bands. No energy has vibrations or temperature.", "known_errors": "Against 10 measured levels of dangling bonds at Si and SiC under SiO₂, HSE06 was 0.58 eV off on average (28% of the gap). That failed our check, as it did no better between like cases than predicting no change. On Si its +1/0 levels were on average 0.31 eV too low (28%), and its 0/−1 levels 0.13 eV too high (12%). On SiC those of a C adatom over a second-layer C, which may not be the measured centre, were 2.01 eV too high (62%). Against 46 measured levels of main-group defects in bulk crystals, placed in the middle of such stacks' channels, HSE06 gave a value for 43, and was 0.13 eV off on average (7% of the gap). That missed our marks, but beat predicting no change between like cases. Against 24 measured levels of transition metals placed likewise, HSE06 was 0.18 eV off on average (13% of the gap). That passed our check. Against 7 measured valence offsets of heterojunctions, HSE06 was 0.12 eV off on average (23% of their size). That missed our marks, but beat predicting no change between like cases. HSE06's isotropic hyperfine couplings were a median of 22% from 9 measured ones. That missed our marks, but beat predicting no change between like cases. A 4×4 k-mesh moved r²SCAN's formation energies of seven defects by up to 0.03 eV (about 1%) in a stack on Si that is 12 Å wide, and a Si vacancy's by 0.18 eV (about 5%) in one of 11 Å. The search for forms had one round unless the method says two, and it can miss a lower one, above all in a glass. After one round, a harder search put some charge over 0.1 eV lower in r²SCAN in 18 of 70 random defects, by 0.55 eV on average (19% of those formation energies) and up to 1.3. After two, a third round did so in 8 of 50 others, by 0.47 eV on average (23% of those formation energies) and up to 1.0. A state with fewer than two unpaired electrons had our DFT code's light search for lower electronic states, and its standard one lowered none of 180 such states. In 139 defects, VASP's r²SCAN levels on the same structures differed by 0.02 eV on average (0.8% of the first layer's HSE06 gap).", "notes": ["In HSE06's charge +3 and +2 a neighbouring N has moved into the vacant site and left its own, which makes another defect. So a level between such a charge and another joins two different defects.", "In HSE06 these atoms have left their sites in the clean stack, by up to 3.0 Å: in charge +3, N142. The energies and levels of such a charge include that rearrangement.", "HSE06's charge +1 has opposed spins, and is a broken-symmetry state."], "conventions": "Edges, levels and orbitals count from each functional's own valence edge of GaN, where that layer comes nearest to the defect. A formation energy has the Fermi level there, and exchanges atoms with α-Ga. A solid element has its r²SCAN structure, a dense k-mesh, and no spin unless it's Cr, Mn, Fe, Co or Ni. A hybrid's energy for a metal is a doubtful zero, as the program often warned there of an unstable state, and its search lowered Co and Ni by 0.1 to 0.3 eV an atom. Atoms keep their numbers in the clean stack. The near atoms' places count from the defect's centre, with z across the layers. Each is at its periodic image nearest that, so a bond may cross the cell's edge. An IAO charge is an atom's charge in our DFT code's intrinsic atomic orbitals. A distortion includes any shift of whole layers against each other, which so small a cell can exaggerate.", "the_site_in_the_clean_stack_in_HSE06": {"atoms": [{"atom": "Ga153", "bonds_angstrom": ["N 1.945", "N 1.945", "N 1.945", "N 1.968"], "bond_angles_degrees": [108.8, 108.8, 109.6, 109.6, 109.9, 110.1], "iao_charge": 0.85}], "distances_between_its_neighbours_angstrom": [3.18, 3.18, 3.18, 3.18, 3.18, 3.21]}, "band_edges_eV": {"HSE06": {"GaN": {"valence": 0.0, "conduction": 3.21}, "Al₀.₅Ga₀.₅N": {"valence": -0.37, "conduction": 3.77}}, "HISS": {"GaN": {"valence": 0.0, "conduction": 4.06}, "Al₀.₅Ga₀.₅N": {"valence": -0.42, "conduction": 4.64}}, "TASK": {"GaN": {"valence": 0.0, "conduction": 3.11}, "Al₀.₅Ga₀.₅N": {"valence": -0.39, "conduction": 3.78}}, "r²SCAN": {"GaN": {"valence": 0.0, "conduction": 2.36}, "Al₀.₅Ga₀.₅N": {"valence": -0.37, "conduction": 2.99}}, "G₀W₀ from HSE06, in the bulk crystal, on HSE06's scale, with no like correction to the defect's levels": {"known_error": "G₀W₀'s edges aren't shown to be better than the hybrids'. It has no vertex terms or vibrations, its gap of Si is 1.41 eV, or 26% over the 1.12 measured at room temperature, and a start from r²SCAN made seven crystals' gaps 6 to 15% narrower.", "GaN": {"valence": -0.8, "conduction": 3.11}, "Al₀.₅Ga₀.₅N": {"valence": -1.24, "conduction": 3.75}}}, "lowest held charges as the Fermi level rises through the gap of GaN": {"HSE06": ["+3", "0", "−1", "−2", "−3"], "HISS": ["+3", "+1", "0", "−1", "−2", "−3"], "TASK": ["+3", "0", "−1", "−2", "−3"], "r²SCAN": ["+3", "0", "−1", "−2", "−3"]}, "charge_transition_levels": [{"charges": "+3/+2", "eV": {"HSE06": 0.94, "HISS": 1.42, "TASK": 0.46, "r²SCAN": 0.34}, "against GaN": {"in the gap": ["HSE06", "HISS", "TASK", "r²SCAN"]}, "in_HSE06": {"both_charges_can_be_the_lowest": false, "mass_weighted_distortion_angstrom_root_u": 13.4, "note": "The two charges differ in their bonds, so the distortion and any relaxation energy include that rebonding, which may have a barrier.", "from the edges of GaN, eV": {"over_valence": 0.94, "under_conduction": 2.27}, "from the edges of Al₀.₅Ga₀.₅N, eV": {"over_valence": 1.31, "under_conduction": 2.83}, "at the fixed atoms of charge +3": {"vertical_level_eV": 2.13, "relaxation_energy_eV": 1.19}, "at the fixed atoms of charge +2": {"vertical_level_eV": -0.24, "relaxation_energy_eV": 1.18}, "eV in a cell of twice the area": 0.91}}, {"charges": "+3/0", "eV": {"HSE06": 0.82, "HISS": 0.98, "TASK": 0.03, "r²SCAN": 0.06}, "against GaN": {"in the gap": ["HSE06", "HISS", "TASK", "r²SCAN"]}, "in_HSE06": {"both_charges_can_be_the_lowest": true, "mass_weighted_distortion_angstrom_root_u": 11.7, "note": "The two charges differ in their bonds, so the distortion and any relaxation energy include that rebonding, which may have a barrier.", "from the edges of GaN, eV": {"over_valence": 0.82, "under_conduction": 2.4}, "from the edges of Al₀.₅Ga₀.₅N, eV": {"over_valence": 1.19, "under_conduction": 2.96}, "eV in a cell of twice the area": 0.79}}, {"charges": "+2/+1", "eV": {"HSE06": 0.85, "HISS": 0.26, "TASK": -0.39, "r²SCAN": -0.16}, "against GaN": {"in the gap": ["HSE06", "HISS"], "under the valence edge": ["TASK", "r²SCAN"]}, "in_HSE06": {"both_charges_can_be_the_lowest": false, "mass_weighted_distortion_angstrom_root_u": 11.9, "note": "The two charges differ in their bonds, so the distortion and any relaxation energy include that rebonding, which may have a barrier.", "from the edges of GaN, eV": {"over_valence": 0.85, "under_conduction": 2.36}, "from the edges of Al₀.₅Ga₀.₅N, eV": {"over_valence": 1.22, "under_conduction": 2.92}, "at the fixed atoms of charge +2": {"vertical_level_eV": 2.0, "relaxation_energy_eV": 1.15}, "eV in a cell of twice the area": 0.81}}, {"charges": "+1/0", "eV": {"HSE06": 0.66, "HISS": 1.25, "TASK": 0.01, "r²SCAN": 0.01}, "against GaN": {"in the gap": ["HSE06", "HISS", "TASK", "r²SCAN"]}, "in_HSE06": {"both_charges_can_be_the_lowest": false, "mass_weighted_distortion_angstrom_root_u": 1.5, "from the edges of GaN, eV": {"over_valence": 0.66, "under_conduction": 2.55}, "from the edges of Al₀.₅Ga₀.₅N, eV": {"over_valence": 1.03, "under_conduction": 3.12}, "at the fixed atoms of charge +1": {"vertical_level_eV": 1.04, "relaxation_energy_eV": 0.38}, "at the fixed atoms of charge 0": {"vertical_level_eV": 0.18, "relaxation_energy_eV": 0.47}, "eV in a cell of twice the area": 0.66}}, {"charges": "0/−1", "eV": {"HSE06": 1.37, "HISS": 1.78, "TASK": 0.85, "r²SCAN": 0.91}, "against GaN": {"in the gap": ["HSE06", "HISS", "TASK", "r²SCAN"]}, "in_HSE06": {"both_charges_can_be_the_lowest": true, "mass_weighted_distortion_angstrom_root_u": 1.7, "from the edges of GaN, eV": {"over_valence": 1.37, "under_conduction": 1.84}, "from the edges of Al₀.₅Ga₀.₅N, eV": {"over_valence": 1.74, "under_conduction": 2.41}, "at the fixed atoms of charge 0": {"vertical_level_eV": 1.85, "relaxation_energy_eV": 0.48}, "at the fixed atoms of charge −1": {"vertical_level_eV": 0.85, "relaxation_energy_eV": 0.52}, "eV in a cell of twice the area": 1.4}}, {"charges": "−1/−2", "eV": {"HSE06": 1.81, "HISS": 2.28, "TASK": 1.31, "r²SCAN": 1.33}, "against GaN": {"in the gap": ["HSE06", "HISS", "TASK", "r²SCAN"]}, "in_HSE06": {"both_charges_can_be_the_lowest": true, "mass_weighted_distortion_angstrom_root_u": 1.8, "from the edges of GaN, eV": {"over_valence": 1.81, "under_conduction": 1.4}, "from the edges of Al₀.₅Ga₀.₅N, eV": {"over_valence": 2.18, "under_conduction": 1.97}, "at the fixed atoms of charge −1": {"vertical_level_eV": 2.42, "relaxation_energy_eV": 0.61}, "at the fixed atoms of charge −2": {"vertical_level_eV": 1.27, "relaxation_energy_eV": 0.54}, "eV in a cell of twice the area": 1.83}}, {"charges": "−2/−3", "eV": {"HSE06": 2.21, "HISS": 2.71, "TASK": 1.73, "r²SCAN": 1.73}, "against GaN": {"in the gap": ["HSE06", "HISS", "TASK", "r²SCAN"]}, "in_HSE06": {"both_charges_can_be_the_lowest": true, "mass_weighted_distortion_angstrom_root_u": 1.8, "from the edges of GaN, eV": {"over_valence": 2.21, "under_conduction": 1.0}, "from the edges of Al₀.₅Ga₀.₅N, eV": {"over_valence": 2.59, "under_conduction": 1.56}, "at the fixed atoms of charge −2": {"vertical_level_eV": 2.92, "relaxation_energy_eV": 0.7}, "at the fixed atoms of charge −3": {"vertical_level_eV": 1.68, "relaxation_energy_eV": 0.54}, "eV in a cell of twice the area": 2.22}}], "U = E(q+1) + E(q−1) − 2E(q), in eV, by q": {"+2": {"HSE06": -0.09, "HISS": -1.15, "TASK": -0.85, "r²SCAN": -0.51}, "+1": {"HSE06": -0.19, "HISS": 0.98, "TASK": 0.39, "r²SCAN": 0.17}, "0": {"HSE06": 0.71, "HISS": 0.53, "TASK": 0.85, "r²SCAN": 0.9}, "−1": {"HSE06": 0.44, "HISS": 0.5, "TASK": 0.45, "r²SCAN": 0.42}, "−2": {"HSE06": 0.41, "HISS": 0.42, "TASK": 0.43, "r²SCAN": 0.41}}, "charge_states": [{"charge": "+3", "formation_energy_eV": {"HSE06": 5.35, "HISS": 5.01, "r²SCAN": 7.21}, "in_HSE06": {"net_spin_moment_mu_B": 0, "atoms": [{"atom": "N133", "bonds_angstrom": {"N129": 1.529, "Ga145": 2.017, "Ga160": 2.088, "Ga117": 2.101}, "bond_angles_degrees": [97.8, 102.3, 102.9, 116.4, 117.0, 117.6], "iao_charge": -0.55, "iao_charge_in_the_clean_stack": -0.86}, {"atom": "N142", "bonds_angstrom": {"N129": 1.533, "Ga149": 2.024, "Ga157": 2.072, "Ga113": 2.101}, "bond_angles_degrees": [97.9, 102.4, 103.2, 116.3, 116.8, 117.5], "iao_charge": -0.55, "iao_charge_in_the_clean_stack": -0.85}, {"atom": "N129", "bonds_angstrom": {"N133": 1.529, "N142": 1.533, "N169": 1.558}, "bond_angles_degrees": [110.7, 110.7, 110.8], "iao_charge": 0.03, "iao_charge_in_the_clean_stack": -0.86}, {"atom": "N169", "bonds_angstrom": {"N129": 1.558, "Al177": 2.004, "Al181": 2.005, "Ga190": 2.105}, "bond_angles_degrees": [102.0, 102.2, 106.4, 113.3, 115.6, 115.6], "iao_charge": -0.63, "iao_charge_in_the_clean_stack": -0.96}, {"atom": "Ga113", "bonds_angstrom": {"N105": 1.912, "N101": 1.935, "N109": 1.941, "N142": 2.101}, "bond_angles_degrees": [104.8, 107.7, 108.9, 109.8, 110.7, 115.0], "iao_charge": 0.86, "iao_charge_in_the_clean_stack": 0.85}, {"atom": "Ga126", "bonds_angstrom": {"N105": 1.86, "N98": 1.864, "N103": 1.864}, "bond_angles_degrees": [118.9, 118.9, 120.3], "iao_charge": 0.9, "iao_charge_in_the_clean_stack": 0.85}, {"atom": "Ga149", "bonds_angstrom": {"N137": 1.911, "N165": 1.924, "N143": 1.95, "N142": 2.024}, "bond_angles_degrees": [104.3, 106.3, 108.3, 109.1, 112.4, 116.5], "iao_charge": 0.85, "iao_charge_in_the_clean_stack": 0.85}, {"atom": "Ga157", "bonds_angstrom": {"N173": 1.929, "N138": 1.941, "N135": 1.97, "N142": 2.072}, "bond_angles_degrees": [105.7, 105.9, 106.2, 110.4, 113.0, 115.7], "iao_charge": 0.86, "iao_charge_in_the_clean_stack": 0.85}], "distances_across_the_defect_angstrom": {"N133–N129": 1.53, "N142–N129": 1.53, "N129–N169": 1.56, "N133–N142": 2.52, "N133–N169": 2.54, "N142–N169": 2.54}, "new_bonds_angstrom": {"Ga113–N142": 2.1, "N129–N133": 1.53, "N129–N142": 1.53, "N129–N169": 1.56, "N142–Ga149": 2.02, "N142–Ga157": 2.07}, "broken_bonds_angstrom": {"Ga113–N129": 3.12, "Ga126–N142": 3.99, "N129–Ga149": 3.04, "N129–Ga157": 3.08, "N142–Ga146": 3.91, "N142–Ga151": 4.98}, "largest_move_of_a_host_atom_angstrom": {"within 5 Å": 2.97, "beyond": 0.11}, "localised_orbitals": [{"eV": -0.76, "spin": "both", "filling": 1.0, "share_on_the_near_atoms": 0.41, "largest_shares": {"N129": 0.15, "N133": 0.07, "N142": 0.07, "N169": 0.06}}, {"eV": 1.98, "spin": "both", "filling": 0.0, "share_on_the_near_atoms": 0.58, "largest_shares": {"Ga151": 0.19, "Ga146": 0.18, "Ga126": 0.1, "N129": 0.06}}], "included_correction_for_periodic_images_eV": 0.8, "near_atoms_angstrom": {"N129": [-0.14, -0.08, 0.07], "N133": [-1.36, 0.67, -0.47], "N142": [-0.11, -1.52, -0.47], "N169": [-0.14, -0.08, 1.63], "Ga190": [1.54, 0.89, 2.46], "Ga157": [1.55, -2.65, 0.04], "Ga160": [-1.52, 2.69, 0.04], "Ga117": [-1.52, 0.89, -2.55], "Ga113": [0.0, -1.76, -2.55], "Al181": [-1.66, 0.9, 2.5], "Al177": [-0.05, -1.88, 2.5], "Ga145": [-3.16, -0.07, 0.03], "Ga149": [-1.66, -2.72, 0.03], "N105": [0.03, 0.01, -3.26], "Ga151": [1.61, 3.13, 0.09], "Ga146": [3.51, -0.16, 0.08], "Ga126": [1.63, 0.94, -3.09], "N138": [3.17, -1.83, -0.66], "N173": [1.54, -2.77, 1.96], "N165": [-1.61, -2.77, 1.95], "N137": [-3.23, -1.86, -0.64], "N101": [-1.56, -2.72, -3.18], "N109": [1.57, -2.71, -3.19], "N103": [1.62, 2.8, -3.23], "N98": [3.24, 0.0, -3.24], "N135": [1.56, -4.5, -0.63], "N143": [-1.59, -4.55, -0.64]}}, "change of HSE06's formation energy in a cell of twice the area, eV": 0.07, "higher_forms_without_the_electronic_search": {"r²SCAN": [{"eV_higher": 0.05, "net_spin_moment_mu_B": 0, "new_bonds_angstrom": {"N129–N133": 1.55, "N129–N142": 1.56, "N129–N169": 1.62}, "broken_bonds_angstrom": {"Ga113–N129": 3.69, "N129–Ga149": 3.59, "N129–Ga157": 3.6}}, {"eV_higher": 1.11, "net_spin_moment_mu_B": 0, "new_bonds_angstrom": {"N129–N142": 1.24}, "broken_bonds_angstrom": {"N129–Ga149": 3.34, "N142–Ga151": 3.36}}]}}, {"charge": "+2", "formation_energy_eV": {"HSE06": 6.29, "HISS": 6.42, "r²SCAN": 7.56}, "in_HSE06": {"net_spin_moment_mu_B": 1, "atoms": [{"atom": "N133", "bonds_angstrom": {"N142": 1.423, "N129": 1.425, "N169": 1.452}, "bond_angles_degrees": [117.5, 118.5, 118.6], "iao_charge": 0.27, "iao_charge_in_the_clean_stack": -0.86}, {"atom": "N142", "bonds_angstrom": {"N133": 1.423, "Ga146": 2.062, "Ga151": 2.154, "Ga126": 2.177}, "bond_angles_degrees": [95.6, 101.6, 103.0, 108.4, 122.2, 122.9], "iao_charge": -0.53, "iao_charge_in_the_clean_stack": -0.85}, {"atom": "N129", "bonds_angstrom": {"N133": 1.425, "Ga157": 2.064, "Ga149": 2.146, "Ga113": 2.167}, "bond_angles_degrees": [95.6, 102.3, 102.5, 109.0, 121.9, 122.4], "iao_charge": -0.54, "iao_charge_in_the_clean_stack": -0.86}, {"atom": "N169", "bonds_angstrom": {"N133": 1.452, "Al177": 2.023, "Ga190": 2.084, "Al181": 2.196}, "bond_angles_degrees": [100.2, 102.4, 105.4, 110.8, 111.9, 124.2], "iao_charge": -0.6, "iao_charge_in_the_clean_stack": -0.96}, {"atom": "Ga117", "bonds_angstrom": {"N112": 1.926, "N97": 1.927, "N105": 1.945}, "bond_angles_degrees": [107.9, 108.0, 111.5], "iao_charge": 0.69, "iao_charge_in_the_clean_stack": 0.85}, {"atom": "Ga145", "bonds_angstrom": {"N141": 1.943, "N137": 1.955, "N161": 1.963}, "bond_angles_degrees": [103.5, 109.0, 109.4], "iao_charge": 0.64, "iao_charge_in_the_clean_stack": 0.85}, {"atom": "Ga160", "bonds_angstrom": {"N132": 1.938, "N139": 1.955, "N176": 1.976}, "bond_angles_degrees": [104.4, 108.3, 108.7], "iao_charge": 0.64, "iao_charge_in_the_clean_stack": 0.85}], "distances_across_the_defect_angstrom": {"N133–N142": 1.42, "N133–N129": 1.42, "N133–N169": 1.45, "N142–N129": 2.45, "N129–N169": 2.46, "N142–N169": 2.47}, "new_bonds_angstrom": {"N129–N133": 1.42, "N133–N142": 1.42, "N133–N169": 1.45}, "broken_bonds_angstrom": {"Ga117–N133": 3.64, "N133–Ga145": 3.57, "N133–Ga160": 3.6}, "largest_move_of_a_host_atom_angstrom": {"within 5 Å": 2.43, "beyond": 0.07}, "hirshfeld_spins": {"N133": 0.43, "N142": 0.11, "N129": 0.1, "N169": 0.09}, "hyperfine_couplings_MHz": [{"atom": "N133", "isotope": "N-14", "isotropic": 68.9, "principal_values": [37.2, 37.3, 132.1]}, {"atom": "Ga157", "isotope": "Ga-69", "isotropic": 82.7, "principal_values": [69.1, 70.1, 109.0]}, {"atom": "Ga146", "isotope": "Ga-69", "isotropic": 77.8, "principal_values": [64.2, 65.3, 103.8]}, {"atom": "N142", "isotope": "N-14", "isotropic": 5.6, "principal_values": [-0.8, -0.2, 17.9]}], "localised_orbitals": [{"eV": -0.13, "spin": "up", "filling": 1.0, "share_on_the_near_atoms": 0.56, "largest_shares": {"N133": 0.13, "Ga160": 0.07, "Ga145": 0.07, "Ga117": 0.06}}, {"eV": 1.83, "spin": "down", "filling": 0.0, "share_on_the_near_atoms": 0.83, "largest_shares": {"N133": 0.38, "N142": 0.1, "N129": 0.1, "N169": 0.09}}], "included_correction_for_periodic_images_eV": 0.38, "near_atoms_angstrom": {"N133": [0.4, -0.24, 0.17], "N142": [1.36, 0.62, -0.43], "N129": [0.15, -1.5, -0.44], "N169": [0.14, -0.11, 1.59], "Al181": [-1.6, 0.93, 2.44], "Ga149": [-1.59, -2.66, 0.03], "Ga151": [1.5, 2.72, 0.04], "Ga126": [1.51, 0.88, -2.59], "Ga113": [0.0, -1.75, -2.59], "Al177": [0.05, -1.92, 2.5], "Ga145": [-3.15, 0.12, -0.1], "Ga160": [-1.68, 2.69, -0.08], "Ga190": [1.69, 0.91, 2.53], "N105": [-0.1, 0.05, -3.18], "Ga117": [-1.69, 0.98, -2.56], "Ga146": [3.24, -0.08, 0.03], "Ga157": [1.69, -2.79, 0.04], "N161": [-3.11, 0.02, 1.86], "N137": [-3.14, -1.76, -0.65], "N176": [-1.61, 2.72, 1.89], "N139": [-0.06, 3.63, -0.64], "N112": [-1.63, 2.78, -3.22], "N97": [-3.23, 0.03, -3.22], "N141": [-4.81, 0.95, -0.66], "N132": [-3.21, 3.72, -0.66]}}, "change of HSE06's formation energy in a cell of twice the area, eV": 0.04, "higher_forms_without_the_electronic_search": {"HSE06": [{"eV_higher": 0.15, "net_spin_moment_mu_B": 1, "new_bonds_angstrom": {"N129–N169": 1.52, "N133–N169": 1.56, "N133–Al177": 2.0, "N133–Al181": 2.07, "N133–Ga190": 2.05, "N142–N169": 1.52}, "broken_bonds_angstrom": {"Ga117–N133": 4.86, "N133–Ga145": 3.76, "N133–Ga160": 3.79, "N169–Al177": 3.01, "N169–Al181": 3.08, "N169–Ga190": 3.04}}], "r²SCAN": [{"eV_higher": 0.06, "net_spin_moment_mu_B": 1, "new_bonds_angstrom": {"N129–N133": 1.44, "N129–N142": 1.44, "N129–N169": 1.48}, "broken_bonds_angstrom": {"Ga113–N129": 3.58, "N129–Ga149": 3.52, "N129–Ga157": 3.53}}, {"eV_higher": 0.1, "net_spin_moment_mu_B": 1, "new_bonds_angstrom": {"N129–N169": 1.54, "N133–N169": 1.61, "N133–Al177": 1.99, "N133–Al181": 2.05, "N133–Ga190": 2.04, "N142–N169": 1.54}, "broken_bonds_angstrom": {"Ga117–N133": 4.85, "N133–Ga145": 3.76, "N133–Ga160": 3.79, "N169–Al177": 3.03, "N169–Al181": 3.09, "N169–Ga190": 3.06}}, {"eV_higher": 0.33, "net_spin_moment_mu_B": 1, "new_bonds_angstrom": {"N129–N142": 1.24}, "broken_bonds_angstrom": {"N129–Ga149": 3.34, "N142–Ga151": 3.37}}]}}, {"charge": "+1", "formation_energy_eV": {"HSE06": 7.14, "HISS": 6.69, "r²SCAN": 7.39}, "in_HSE06": {"net_spin_moment_mu_B": 0, "atoms": [{"atom": "N133", "bonds_angstrom": {"Ga160": 1.934, "Ga145": 1.934, "Ga117": 1.952}, "bond_angles_degrees": [114.9, 115.4, 116.0], "iao_charge": -0.58, "iao_charge_in_the_clean_stack": -0.86}, {"atom": "N142", "bonds_angstrom": {"Ga146": 1.934, "Ga151": 1.934, "Ga126": 1.951}, "bond_angles_degrees": [115.0, 115.0, 116.3], "iao_charge": -0.58, "iao_charge_in_the_clean_stack": -0.85}, {"atom": "N129", "bonds_angstrom": {"Ga157": 1.934, "Ga149": 1.935, "Ga113": 1.952}, "bond_angles_degrees": [114.9, 115.4, 116.1], "iao_charge": -0.58, "iao_charge_in_the_clean_stack": -0.86}, {"atom": "N169", "bonds_angstrom": {"Al177": 1.916, "Al181": 1.916, "Ga190": 1.963}, "bond_angles_degrees": [115.6, 115.6, 118.4], "iao_charge": -0.67, "iao_charge_in_the_clean_stack": -0.96}], "distances_across_the_defect_angstrom": {"N133–N169": 3.58, "N129–N169": 3.58, "N133–N142": 3.59, "N142–N129": 3.59, "N133–N129": 3.6, "N142–N169": 3.62}, "largest_move_of_a_host_atom_angstrom": {"within 5 Å": 0.26, "beyond": 0.03}, "hirshfeld_spins": {"N129": 0.76, "N142": -0.76, "N133": 0.76, "N169": -0.74}, "localised_orbitals": [{"eV": 1.23, "spin": "up", "filling": 0.0, "share_on_the_near_atoms": 0.8, "largest_shares": {"N169": 0.45, "N142": 0.24}}, {"eV": 1.3, "spin": "down", "filling": 0.0, "share_on_the_near_atoms": 0.82, "largest_shares": {"N129": 0.35, "N133": 0.34}}, {"eV": 1.72, "spin": "up", "filling": 0.0, "share_on_the_near_atoms": 0.82, "largest_shares": {"N142": 0.47, "N169": 0.25}}], "included_correction_for_periodic_images_eV": 0.1, "near_atoms_angstrom": {"N133": [-1.79, 1.04, -0.72], "N129": [0.01, -2.07, -0.72], "N142": [1.8, 1.04, -0.73], "N169": [-0.03, -0.02, 2.21], "Ga190": [1.64, 0.95, 2.58], "Al177": [0.0, -1.9, 2.58], "Al181": [-1.64, 0.95, 2.58], "Ga149": [-1.64, -2.77, 0.01], "Ga145": [-3.22, -0.03, 0.01], "Ga157": [1.65, -2.78, 0.03], "N105": [0.0, 0.0, -3.23], "Ga160": [-1.59, 2.81, 0.02], "Ga146": [3.23, -0.03, 0.01], "Ga151": [1.59, 2.82, 0.01], "Ga113": [0.0, -1.84, -2.66], "Ga117": [-1.59, 0.93, -2.66], "Ga126": [1.6, 0.92, -2.66]}}, "change of HSE06's formation energy in a cell of twice the area, eV": 0.0, "higher_forms_without_the_electronic_search": {"r²SCAN": [{"eV_higher": 0.54, "net_spin_moment_mu_B": 0, "new_bonds_angstrom": {"N129–N142": 1.56, "N133–N142": 1.55, "N142–N169": 1.6}, "broken_bonds_angstrom": {"Ga126–N142": 3.38, "N142–Ga146": 3.33, "N142–Ga151": 3.34}}, {"eV_higher": 0.59, "net_spin_moment_mu_B": 0, "new_bonds_angstrom": {"N129–N133": 1.55, "N133–N142": 1.55, "N133–N169": 1.63}, "broken_bonds_angstrom": {"Ga117–N133": 3.35, "N133–Ga145": 3.32, "N133–Ga160": 3.35}}, {"eV_higher": 0.65, "net_spin_moment_mu_B": 0, "new_bonds_angstrom": {"N129–N133": 1.55, "N129–N142": 1.56, "N129–N169": 1.63}, "broken_bonds_angstrom": {"Ga113–N129": 3.34, "N129–Ga149": 3.3, "N129–Ga157": 3.31}}, {"eV_higher": 0.77, "net_spin_moment_mu_B": 0, "new_bonds_angstrom": {"N129–N142": 1.24}, "broken_bonds_angstrom": {"N129–Ga149": 3.33, "N142–Ga151": 3.36}}, {"eV_higher": 1.26, "net_spin_moment_mu_B": 0}, {"eV_higher": 2.25, "net_spin_moment_mu_B": 0, "new_bonds_angstrom": {"N132–N133": 1.67}, "broken_bonds_angstrom": {"N132–Ga156": 3.0}}, {"eV_higher": 3.24, "net_spin_moment_mu_B": 4, "new_bonds_angstrom": {"N129–N142": 1.42, "N133–N142": 1.42}, "broken_bonds_angstrom": {"Ga126–N142": 3.43, "N142–Ga146": 3.67, "N142–Ga151": 3.71}}]}}, {"charge": "0", "formation_energy_eV": {"HSE06": 7.8, "HISS": 7.94, "r²SCAN": 7.4}, "in_HSE06": {"net_spin_moment_mu_B": 3, "atoms": [{"atom": "N133", "bonds_angstrom": {"Ga145": 1.922, "Ga160": 1.924, "Ga117": 1.936}, "bond_angles_degrees": [115.0, 115.5, 115.5], "iao_charge": -0.61, "iao_charge_in_the_clean_stack": -0.86}, {"atom": "N142", "bonds_angstrom": {"Ga146": 1.924, "Ga151": 1.924, "Ga126": 1.937}, "bond_angles_degrees": [115.1, 115.1, 115.9], "iao_charge": -0.6, "iao_charge_in_the_clean_stack": -0.85}, {"atom": "N129", "bonds_angstrom": {"Ga149": 1.922, "Ga157": 1.923, "Ga113": 1.936}, "bond_angles_degrees": [115.0, 115.5, 115.6], "iao_charge": -0.61, "iao_charge_in_the_clean_stack": -0.86}, {"atom": "N169", "bonds_angstrom": {"Al181": 1.856, "Al177": 1.856, "Ga190": 1.904}, "bond_angles_degrees": [113.5, 113.5, 116.2], "iao_charge": -0.94, "iao_charge_in_the_clean_stack": -0.96}], "distances_across_the_defect_angstrom": {"N133–N169": 3.47, "N129–N169": 3.47, "N142–N169": 3.51, "N133–N142": 3.57, "N133–N129": 3.57, "N142–N129": 3.57}, "largest_move_of_a_host_atom_angstrom": {"within 5 Å": 0.24, "beyond": 0.03}, "hirshfeld_spins": {"N142": 0.71, "N129": 0.7, "N133": 0.7, "N169": 0.28}, "hyperfine_couplings_MHz": [{"atom": "N142", "isotope": "N-14", "isotropic": 12.3, "principal_values": [-0.1, -0.1, 37.0]}, {"atom": "N129", "isotope": "N-14", "isotropic": 12.4, "principal_values": [0.1, 0.2, 36.8]}, {"atom": "N133", "isotope": "N-14", "isotropic": 12.4, "principal_values": [0.2, 0.2, 36.8]}, {"atom": "N169", "isotope": "N-14", "isotropic": 8.8, "principal_values": [3.9, 3.9, 18.6]}], "localised_orbitals": [{"eV": 0.34, "spin": "down", "filling": 1.0, "share_on_the_near_atoms": 0.75, "largest_shares": {"N169": 0.44, "N133": 0.08, "N129": 0.07, "N142": 0.07}}, {"eV": 1.65, "spin": "down", "filling": 0.0, "share_on_the_near_atoms": 0.83, "largest_shares": {"N169": 0.24, "N142": 0.17, "N133": 0.17, "N129": 0.16}}, {"eV": 2.04, "spin": "down", "filling": 0.0, "share_on_the_near_atoms": 0.83, "largest_shares": {"N129": 0.33, "N142": 0.2, "N133": 0.2}}, {"eV": 2.12, "spin": "down", "filling": 0.0, "share_on_the_near_atoms": 0.83, "largest_shares": {"N133": 0.28, "N142": 0.28, "N129": 0.16}}], "included_correction_for_periodic_images_eV": 0.0, "near_atoms_angstrom": {"N169": [-0.03, -0.02, 2.09], "N129": [0.01, -2.05, -0.71], "N133": [-1.78, 1.03, -0.71], "N142": [1.79, 1.03, -0.72], "Ga190": [1.57, 0.91, 2.54], "Al181": [-1.57, 0.91, 2.54], "Al177": [0.0, -1.82, 2.54], "Ga145": [-3.2, -0.02, 0.02], "Ga149": [-1.62, -2.76, 0.02], "Ga157": [1.63, -2.76, 0.04], "Ga113": [0.0, -1.83, -2.64], "Ga117": [-1.58, 0.92, -2.64], "Ga160": [-1.58, 2.8, 0.04], "Ga146": [3.21, -0.03, 0.02], "Ga126": [1.59, 0.92, -2.64], "Ga151": [1.59, 2.8, 0.02], "N105": [0.0, 0.0, -3.24]}}, "change of HSE06's formation energy in a cell of twice the area, eV": 0.0, "higher_forms_without_the_electronic_search": {"HSE06": [{"eV_higher": 0.14, "net_spin_moment_mu_B": 1}], "r²SCAN": [{"eV_higher": 0.18, "net_spin_moment_mu_B": 1}, {"eV_higher": 1.7, "net_spin_moment_mu_B": 1, "new_bonds_angstrom": {"N133–N142": 1.46, "N142–N169": 1.5}, "broken_bonds_angstrom": {"Ga126–N142": 3.4, "N142–Ga146": 3.35, "N142–Ga151": 2.84}}]}}, {"charge": "−1", "formation_energy_eV": {"HSE06": 9.16, "HISS": 9.72, "r²SCAN": 8.31}, "in_HSE06": {"net_spin_moment_mu_B": 2, "atoms": [{"atom": "N133", "bonds_angstrom": {"Ga145": 1.921, "Ga160": 1.924, "Ga117": 1.931}, "bond_angles_degrees": [115.9, 116.0, 116.2], "iao_charge": -0.58, "iao_charge_in_the_clean_stack": -0.86}, {"atom": "N142", "bonds_angstrom": {"Ga126": 1.862, "Ga146": 1.864, "Ga151": 1.864}, "bond_angles_degrees": [112.5, 112.5, 112.5], "iao_charge": -0.9, "iao_charge_in_the_clean_stack": -0.85}, {"atom": "N129", "bonds_angstrom": {"Ga149": 1.922, "Ga157": 1.924, "Ga113": 1.932}, "bond_angles_degrees": [115.9, 116.0, 116.3], "iao_charge": -0.58, "iao_charge_in_the_clean_stack": -0.86}, {"atom": "N169", "bonds_angstrom": {"Al181": 1.818, "Al177": 1.819, "Ga190": 1.878}, "bond_angles_degrees": [114.4, 114.5, 118.3], "iao_charge": -1.04, "iao_charge_in_the_clean_stack": -0.96}], "distances_across_the_defect_angstrom": {"N133–N142": 3.48, "N142–N129": 3.49, "N142–N169": 3.49, "N133–N169": 3.54, "N129–N169": 3.54, "N133–N129": 3.6}, "largest_move_of_a_host_atom_angstrom": {"within 5 Å": 0.26, "beyond": 0.07}, "hirshfeld_spins": {"N129": 0.74, "N133": 0.74}, "hyperfine_couplings_MHz": [{"atom": "N129", "isotope": "N-14", "isotropic": 18.8, "principal_values": [-0.6, -0.5, 57.3]}, {"atom": "N133", "isotope": "N-14", "isotropic": 18.8, "principal_values": [-0.5, -0.4, 57.1]}, {"atom": "N142", "isotope": "N-14", "isotropic": 4.5, "principal_values": [2.5, 2.9, 8.0]}, {"atom": "N169", "isotope": "N-14", "isotropic": 2.5, "principal_values": [1.0, 1.3, 5.2]}], "localised_orbitals": [{"eV": 0.43, "spin": "down", "filling": 1.0, "share_on_the_near_atoms": 0.72, "largest_shares": {"N169": 0.32, "N142": 0.22}}, {"eV": 0.44, "spin": "up", "filling": 1.0, "share_on_the_near_atoms": 0.71, "largest_shares": {"N169": 0.35, "N142": 0.24}}, {"eV": 0.8, "spin": "up", "filling": 1.0, "share_on_the_near_atoms": 0.75, "largest_shares": {"N142": 0.37, "N169": 0.29}}, {"eV": 1.05, "spin": "down", "filling": 1.0, "share_on_the_near_atoms": 0.78, "largest_shares": {"N142": 0.38, "N169": 0.3}}, {"eV": 2.23, "spin": "down", "filling": 0.0, "share_on_the_near_atoms": 0.83, "largest_shares": {"N133": 0.32, "N129": 0.31, "N142": 0.06}}, {"eV": 2.53, "spin": "down", "filling": 0.0, "share_on_the_near_atoms": 0.83, "largest_shares": {"N129": 0.36, "N133": 0.36}}], "included_correction_for_periodic_images_eV": 0.09, "near_atoms_angstrom": {"N142": [1.69, 0.98, -0.69], "N169": [-0.05, -0.03, 2.16], "N133": [-1.79, 1.04, -0.73], "N129": [0.01, -2.08, -0.73], "Ga190": [1.55, 0.89, 2.52], "Al181": [-1.56, 0.9, 2.56], "Al177": [0.0, -1.8, 2.56], "Ga146": [3.14, 0.03, -0.01], "Ga151": [1.59, 2.71, -0.01], "Ga126": [1.61, 0.93, -2.55], "Ga145": [-3.2, -0.03, 0.03], "Ga157": [1.64, -2.75, 0.04], "Ga160": [-1.56, 2.79, 0.04], "Ga149": [-1.62, -2.76, 0.03], "Ga117": [-1.57, 0.92, -2.64], "Ga113": [0.01, -1.82, -2.64], "N105": [0.01, 0.01, -3.25]}}, "change of HSE06's formation energy in a cell of twice the area, eV": 0.03, "higher_forms_without_the_electronic_search": {"r²SCAN": [{"eV_higher": 0.65, "net_spin_moment_mu_B": 0}, {"eV_higher": 2.12, "net_spin_moment_mu_B": 0, "new_bonds_angstrom": {"N132–N133": 1.68}, "broken_bonds_angstrom": {"N132–Ga156": 2.98}}]}}, {"charge": "−2", "formation_energy_eV": {"HSE06": 10.97, "HISS": 12.0, "r²SCAN": 9.63}, "in_HSE06": {"net_spin_moment_mu_B": 1, "atoms": [{"atom": "N133", "bonds_angstrom": {"Ga145": 1.918, "Ga160": 1.922, "Ga117": 1.928}, "bond_angles_degrees": [116.0, 116.4, 116.8], "iao_charge": -0.57, "iao_charge_in_the_clean_stack": -0.86}, {"atom": "N142", "bonds_angstrom": {"Ga151": 1.848, "Ga146": 1.853, "Ga126": 1.854}, "bond_angles_degrees": [112.6, 113.8, 114.2], "iao_charge": -0.91, "iao_charge_in_the_clean_stack": -0.85}, {"atom": "N129", "bonds_angstrom": {"Ga149": 1.846, "Ga113": 1.854, "Ga157": 1.855}, "bond_angles_degrees": [112.9, 113.6, 114.0], "iao_charge": -0.91, "iao_charge_in_the_clean_stack": -0.86}, {"atom": "N169", "bonds_angstrom": {"Al181": 1.806, "Al177": 1.816, "Ga190": 1.864}, "bond_angles_degrees": [116.0, 116.5, 119.4], "iao_charge": -1.05, "iao_charge_in_the_clean_stack": -0.96}], "distances_across_the_defect_angstrom": {"N142–N129": 3.45, "N133–N129": 3.51, "N133–N142": 3.52, "N129–N169": 3.53, "N142–N169": 3.57, "N133–N169": 3.61}, "largest_move_of_a_host_atom_angstrom": {"within 5 Å": 0.27, "beyond": 0.04}, "hirshfeld_spins": {"N133": 0.74}, "hyperfine_couplings_MHz": [{"atom": "N133", "isotope": "N-14", "isotropic": 38.2, "principal_values": [-0.6, -0.5, 115.8]}, {"atom": "Ga145", "isotope": "Ga-69", "isotropic": -107.0, "principal_values": [-108.5, -107.9, -104.7]}, {"atom": "Ga160", "isotope": "Ga-69", "isotropic": -104.4, "principal_values": [-105.8, -105.5, -102.0]}, {"atom": "Ga117", "isotope": "Ga-69", "isotropic": -100.2, "principal_values": [-105.5, -101.8, -93.3]}], "localised_orbitals": [{"eV": 1.28, "spin": "up", "filling": 1.0, "share_on_the_near_atoms": 0.77, "largest_shares": {"N169": 0.37, "N142": 0.2, "N129": 0.1}}, {"eV": 1.34, "spin": "down", "filling": 1.0, "share_on_the_near_atoms": 0.77, "largest_shares": {"N169": 0.39, "N142": 0.18, "N129": 0.11}}, {"eV": 1.39, "spin": "up", "filling": 1.0, "share_on_the_near_atoms": 0.78, "largest_shares": {"N129": 0.38, "N142": 0.29}}, {"eV": 1.47, "spin": "down", "filling": 1.0, "share_on_the_near_atoms": 0.79, "largest_shares": {"N129": 0.37, "N142": 0.3}}, {"eV": 2.78, "spin": "down", "filling": 0.0, "share_on_the_near_atoms": 0.83, "largest_shares": {"N133": 0.68}}], "included_correction_for_periodic_images_eV": 0.37, "near_atoms_angstrom": {"N129": [-0.01, -1.98, -0.69], "N142": [1.72, 1.01, -0.69], "N133": [-1.8, 1.05, -0.73], "N169": [-0.04, -0.01, 2.24], "Ga190": [1.56, 0.9, 2.52], "Al177": [0.0, -1.8, 2.54], "Ga157": [1.55, -2.71, 0.0], "Ga113": [0.01, -1.83, -2.53], "Ga126": [1.6, 0.92, -2.53], "Ga146": [3.13, 0.02, -0.02], "Al181": [-1.57, 0.91, 2.57], "Ga149": [-1.55, -2.74, -0.01], "Ga151": [1.61, 2.73, -0.01], "Ga145": [-3.18, -0.04, 0.03], "Ga117": [-1.56, 0.91, -2.63], "Ga160": [-1.56, 2.79, 0.04], "N105": [0.01, 0.0, -3.25]}}, "change of HSE06's formation energy in a cell of twice the area, eV": 0.05}, {"charge": "−3", "formation_energy_eV": {"HSE06": 13.19, "HISS": 14.71, "r²SCAN": 11.37}, "in_HSE06": {"net_spin_moment_mu_B": 0, "atoms": [{"atom": "N133", "bonds_angstrom": {"Ga145": 1.84, "Ga160": 1.842, "Ga117": 1.848}, "bond_angles_degrees": [113.8, 114.2, 115.3], "iao_charge": -0.92, "iao_charge_in_the_clean_stack": -0.86}, {"atom": "N142", "bonds_angstrom": {"Ga146": 1.841, "Ga151": 1.843, "Ga126": 1.849}, "bond_angles_degrees": [113.6, 113.6, 115.8], "iao_charge": -0.91, "iao_charge_in_the_clean_stack": -0.85}, {"atom": "N129", "bonds_angstrom": {"Ga149": 1.841, "Ga157": 1.841, "Ga113": 1.849}, "bond_angles_degrees": [113.8, 114.2, 115.1], "iao_charge": -0.91, "iao_charge_in_the_clean_stack": -0.86}, {"atom": "N169", "bonds_angstrom": {"Al181": 1.81, "Al177": 1.81, "Ga190": 1.857}, "bond_angles_degrees": [117.7, 117.8, 120.7], "iao_charge": -1.05, "iao_charge_in_the_clean_stack": -0.96}], "distances_across_the_defect_angstrom": {"N133–N142": 3.48, "N142–N129": 3.48, "N133–N129": 3.49, "N129–N169": 3.61, "N133–N169": 3.61, "N142–N169": 3.64}, "largest_move_of_a_host_atom_angstrom": {"within 5 Å": 0.36, "beyond": 0.05}, "localised_orbitals": [{"eV": 0.94, "spin": "both", "filling": 1.0, "share_on_the_near_atoms": 0.69, "largest_shares": {"N169": 0.23, "N133": 0.13, "N129": 0.12, "N142": 0.12}}, {"eV": 1.58, "spin": "both", "filling": 1.0, "share_on_the_near_atoms": 0.76, "largest_shares": {"N169": 0.4, "N142": 0.12, "N133": 0.1, "N129": 0.07}}, {"eV": 1.8, "spin": "both", "filling": 1.0, "share_on_the_near_atoms": 0.79, "largest_shares": {"N129": 0.31, "N142": 0.23, "N133": 0.14}}, {"eV": 1.89, "spin": "both", "filling": 1.0, "share_on_the_near_atoms": 0.77, "largest_shares": {"N133": 0.3, "N142": 0.2, "N129": 0.16}}], "included_correction_for_periodic_images_eV": 0.84, "near_atoms_angstrom": {"N129": [0.01, -2.01, -0.69], "N133": [-1.73, 1.01, -0.68], "N142": [1.75, 1.01, -0.68], "N169": [-0.03, -0.02, 2.33], "Ga190": [1.57, 0.91, 2.52], "Ga113": [0.01, -1.82, -2.52], "Ga117": [-1.57, 0.92, -2.52], "Ga126": [1.58, 0.92, -2.52], "Al177": [0.0, -1.81, 2.54], "Al181": [-1.57, 0.91, 2.54], "Ga145": [-3.12, 0.02, -0.01], "Ga149": [-1.55, -2.72, -0.01], "Ga157": [1.56, -2.73, 0.0], "Ga146": [3.14, 0.02, -0.02], "Ga160": [-1.58, 2.72, 0.0], "Ga151": [1.59, 2.72, -0.02], "N105": [0.0, 0.0, -3.24]}}, "change of HSE06's formation energy in a cell of twice the area, eV": 0.05}], "to_add_to_HSE06's_formation_energies_eV": {"with Ga from GaN that is in equilibrium with the element N": -1.12}, "charges_tried_and_not_held": {"HSE06": {"+4": "a hole lay in the stack's own filled states, wholly or in part"}, "r²SCAN": {"+4": "a hole lay in the stack's own filled states, wholly or in part"}}, "agreement_of_the_functionals": {"formation_energies_of_one_sign": "7 of 7"}, "run_times": ["r²SCAN relaxation in our DFT code (320 atoms): 85 s on 16 vCPUs (AMD EPYC).", "search of the defect's forms with the learned potential PET-MAD, 2 runs (319 atoms): 544 to 690 s each on 16 vCPUs (AMD EPYC).", "r²SCAN single point with a search for lower states in our DFT code (320 atoms): 108 s on 32 vCPUs (AMD EPYC).", "r²SCAN rough single points on the proposed forms in our DFT code, 6 runs (319 atoms): 296 to 546 s each on 16 vCPUs (AMD EPYC 9755, Intel Xeon, Intel Xeon 6975P-C, Intel Xeon Platinum 8488C).", "r²SCAN relaxation in our DFT code, 52 runs (319 atoms): 11 to 48 s each on one H100.", "relaxations with a learned potential, and not DFT, 14 runs (319 atoms): 6 to 18 s each on one shared H100.", "r²SCAN single point with a search for lower states in our DFT code, 9 runs (319 atoms): 14 to 44 s each on one H100.", "HSE06 relaxation in our DFT code, 2 runs (319 to 320 atoms): 266 to 271 s each on 32 vCPUs (AMD EPYC).", "HSE06 single point with a search for lower states in our DFT code (320 atoms): 49 s on one H200.", "HSE06 relaxation in our DFT code, 17 runs (319 to 639 atoms): 20 to 123 s each on one H100.", "HSE06 single point with a search for lower states in our DFT code, 18 runs (319 atoms): 50 to 253 s each on one H100.", "HISS single point with a search for lower states in our DFT code, 7 runs (319 atoms): 64 to 152 s each on one H100.", "HISS single point with a search for lower states in our DFT code (320 atoms): 75 s on one H200.", "TASK single point with a search for lower states in our DFT code, 7 runs (319 atoms): 15 to 54 s each on one H100.", "TASK single point with a search for lower states in our DFT code (320 atoms): 121 s on 32 vCPUs (AMD EPYC).", "HSE06 relaxation in our DFT code (640 atoms): 41 s on one H200."]}